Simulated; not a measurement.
{"formula": "CaIrTeO6", "space_group": "P-31c", "property": "Mössbauer parameters", "of": {"nucleus": "193Ir"}, "method": {"name": "r²SCAN", "program": "dft", "known_error": "These runs use the DFT code's usual PAW data, as the ground state did."}, "notes": ["The hyperfine field rests on the calculated magnetic order, leaves out its orbital and dipolar parts, which can be as large, and isn't given as a value. It has hardly been tested at this nucleus, and may be several times off.", "Spin–orbit coupling is left out, which can move the gradients at and beside Ir and Te. In our tests it moved some heavy elements' by next to nothing, and Bi's in Bi₂Se₃ by over half.", "The gradients are those of the magnetic state, whose order, uneven filling of the orbitals or slight distortion can give a site a gradient or an asymmetry that the structure's symmetry forbids.", "The gradient at Ir depends on how its open d shell is filled, which spin–orbit coupling, left out here, can change. In our tests on four salts of Fe with nearly degenerate d orbitals, the splittings were mostly 1.6 to 3 times too large.", "The remaining notes are on the crystal's structure and ground state.", "The magnetic orders were compared without spin–orbit coupling, which is strong on Ir, and can change which is lowest.", "r²SCAN can choose the wrong magnetic order, or give one to a crystal that really has none."], "caution": "The crystal's structure or ground state is in some doubt; see the notes after the results.", "values": {"sites": {"Ir": {"isomer_shift_mm_per_s": -0.94, "quadrupole_splitting_mm_per_s": -4.57, "Vzz_1e21_V_per_m2": -29.5, "asymmetry": 0.17, "Vzz_axis": "towards a neighbouring O", "contact_hyperfine_field_T": null}}}, "structure": {"cell": {"a": 5.228, "c": 9.957}, "sites": [["Ca", "2b", 0, 0, 0], ["Ir", "2c", "1/3", "2/3", 0.25], ["Te", "2d", "2/3", "1/3", 0.25], ["O", "12i", 0.0069, 0.3674, 0.6434]], "relaxed_in": "r²SCAN", "starting_structure": "a calculated one from the Alexandria database"}, "ground_state": {"method": "r²SCAN", "program": "dft", "energy_above_hull_meV_per_atom": 33, "magnetic_order": "antiferromagnetic", "kind_of_order_is_decided_in_this_method": false}, "notes_on_the_results": {"notes": ["The parameters are for atoms at rest. Velocities are for the γ ray of 73 keV. The splitting has the sign of eQVzz, for the ground level's tabulated quadrupole moment Q of +751 mb (Stone, IAEA, INDC(NDS)-0833, 2021).", "At Ir the calculation gives a contact hyperfine field of size 37.0 T.", "By Löwdin's projections in the DFT code, Ir's d orbitals hold 6.97 electrons, and dxy + dx²−y² − (dxz + dyz)/2 − dz² is −0.52, with z along the axis of Vzz. These counts move charge from anions to cations, so they compare only between sites with like neighbours, and to about 0.03 electron. A positive imbalance makes Vzz more positive, but uneven p orbitals, which aren't counted, often outweigh it.", "The isomer shift is against Ir metal, from the density at the nucleus by a straight line that is fitted to the measured shifts of 7 sites. So few sites make the known error itself unsure, and five of them are complex ions, which we calculated in salts of our own choice.", "The remaining notes are on the crystal's structure and ground state.", "The magnetic order is undecided, since the lowest states are too close to rank with confidence.", "The gap depends on the order: in r²SCAN and on the same k-points, another state, with a net moment of 1.0 μB per formula unit, has a gap that is 0.12 eV narrower.", "A distortion to a lower symmetry strains the crystal by up to 1.3% and shifts atoms by up to 0.05 Å, which is averaged out in the structure that is given.", "Without a U, the gap in r²SCAN of a compound with moments on an open d shell can be several times too narrow.", "We don't give the band gap with spin–orbit coupling, which is in doubt."]}, "run_times": {"this_property": ["r²SCAN single point with electric field gradients (18 atoms, 180 k-points, spin-polarised): 5.2 min on 4 vCPUs (Intel Xeon).", "r²SCAN single point (18 atoms, 180 k-points, spin-polarised): 71 s on 16 vCPUs (AMD EPYC).", "Together these used 40 vCPU-minutes."]}}